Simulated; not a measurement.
{"formula": "BaIrO3", "space_group": "C2/c", "property": "surface energy and work function", "of": {"face": "(1 1 0)", "terminations": ["half a plane of Ba2Ir2, with O at 0.19 Å beneath it as cut", "half a plane of Ba2Ir2, with O at 0.19 Å beneath it as cut"]}, "method": {"name": "r²SCAN on a slab", "program": "dft", "known_error": "In our r²SCAN tests on four faces of Fe and Ni, work functions were 0.25 to 1.0 eV too low, and Fe's mean surface energy matched measurement; other magnets' are untested."}, "notes": ["The slab was started in the crystal's magnetic order, and no other was tried at the face.", "The surface stress is rough: in our test on one face of a metal, it went from 0.8 to 1.9 N/m with the mesh and the thickness.", "The moments are sizes, for each element's outermost atoms, however deep those lie. Each is within a sphere whose radius is about 0.4 of its atom's shortest bond, so a change in that bond at the face changes the value by that alone.", "The cut leaves half of one plane on each side, and a face that ends in a whole plane can have very different values.", "The cut breaks 21.8 Ba–O (2.67 to 3.10 Å) and 7.3 Ir–O (2.00 Å) bonds per nm², for the two new faces together.", "The slab's two sides end in the same planes, but their atoms may lie differently, so its energy and stress are their means, and any pair of numbers has one for each.", "The slab is bare and stoichiometric. A learned potential (PET-OMat) chose its cut and starting positions, from which r²SCAN relaxed it, with its middle held. A reconstruction may have been missed, and no other thickness was tried.", "The values leave out spin–orbit coupling.", "The remaining notes are on the crystal's structure and ground state.", "The measured crystal that matches it was made under high pressure, and may be only metastable at normal pressure.", "A real form can lie above another if it is made at high pressure or temperature. DFT can also misrank two forms, as r²SCAN puts rutile above anatase, and hcp Co above bcc.", "Without a U, r²SCAN can turn an insulating oxide or halide with moments into a metal.", "The magnetic orders were compared without spin–orbit coupling, which is strong on Ir, and can change which is lowest.", "r²SCAN can give a metal moments that are too large, or that the real one lacks, and can choose the wrong order."], "caution": "The crystal's structure or ground state is in some doubt; see the notes after the results.", "structure": {"cell": {"a": 5.76, "b": 9.903, "c": 14.415, "beta": 91.91}, "sites": [["Ba", "4e", 0, 0.0039, 0.25], ["Ba", "8f", 0.0099, 0.3335, 0.5937], ["Ir", "4a", 0, 0, 0], ["Ir", "8f", 0.0102, 0.335, 0.1546], ["O", "4e", 0, 0.4858, 0.25], ["O", "8f", 0.0465, 0.1551, 0.0872], ["O", "8f", 0.2021, 0.0888, 0.9076], ["O", "8f", 0.2197, 0.4098, 0.4428], ["O", "8f", 0.2765, 0.2367, 0.7425]], "relaxed_in": "r²SCAN", "starting_structure": "a measured one from the Crystallography Open Database", "slab": {"atoms": 90, "thickness_A": 14.9, "surface_cell": {"a": 5.73, "b": 14.42, "gamma": 91.0}}}, "values": {"mean_surface_energy_J_per_m2": 0.84, "work_function_eV": [3.54, 3.47], "mean_tensile_surface_stress_averaged_over_directions_N_per_m": 0.1, "outer_atoms_move_out_from_slab_middle_A": [{"Ir": -0.67, "Ba": -0.14}, {"Ba": -0.09, "Ir": -0.73}], "moment_within_spheres_of_topmost_atoms_μB": [{"Ir": 0.0}, {"Ir": 0.0}], "their_moment_within_spheres_in_the_crystal_μB": [{"Ir": 0.64}, {"Ir": 0.64}]}, "ground_state": {"method": "r²SCAN", "program": "dft", "energy_above_hull_meV_per_atom": 36, "magnetic_order": "ferromagnetic"}, "notes_on_the_results": {"notes": ["The remaining notes are on the crystal's structure and ground state.", "The crystal lies 36 meV per atom above another structure of this formula, one from our own calculations in space group Pnma.", "Spin–orbit coupling takes the ground state's density of states at the Fermi level from 0.40 to 0.48 per eV per atom.", "Spin–orbit coupling takes the ground state's largest spin moment from 0.64 to 0.29 μB."]}, "run_times": {"this_property": ["The learned potential PET-OMat, first guess at the structure, which DFT may not use (30 atoms): 12 s on 4 vCPUs (AMD EPYC).", "The learned potential PET-OMat, screening and relaxations of candidate slabs, 4 runs: from 2.3 min (at most 96 atoms, 1 face) to 8.5 min (at most 96 atoms, 11 faces) on 16 vCPUs (AMD EPYC), summing to 17 min.", "r²SCAN relaxation in a fixed cell, 3 runs (spin-polarised, cell with vacuum): from 3.7 min (60 atoms, 28 k-points, 7 steps) to 11 min (90 atoms, 21 k-points, 6 steps) on 16 vCPUs (AMD EPYC), summing to 26 min.", "r²SCAN single point, 2 runs (90 atoms, 40 k-points, spin-polarised, cell with vacuum): 6.5 to 6.8 min each on 32 vCPUs (AMD EPYC).", "r²SCAN single point, 4 runs (spin-polarised): from 3.3 min (30 atoms, 560 k-points) to 8.1 min (60 atoms, 300 k-points) on 16 vCPUs (AMD EPYC), summing to 19 min.", "Together these used 23 vCPU-hours.", "These runs were for 3 cuts of its faces together."]}}